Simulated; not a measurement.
{"formula": "Y2BiIrO8", "space_group": "Cmmm", "property": "electric field gradients and quadrupole couplings", "method": {"name": "r²SCAN", "program": "dft", "known_error": "These runs use the DFT code's usual PAW data, as the ground state did."}, "notes": ["Spin–orbit coupling is left out, which can move the gradients at and beside Bi and Ir. In our tests it moved some heavy elements' by next to nothing, and Bi's in Bi₂Se₃ by over half.", "The gradients are those of the magnetic state, whose order, uneven filling of the orbitals or slight distortion can give a site a gradient or an asymmetry that the structure's symmetry forbids. Where it makes a site's atoms differ, the largest is given. An NQR line leaves out the hyperfine field of that order, which would split it.", "The gradient at Ir depends on how its open d shell is filled, which spin–orbit coupling, left out here, can change. In our tests on four salts of Fe with nearly degenerate d orbitals, the splittings were mostly 1.6 to 3 times too large.", "The remaining notes are on the crystal's structure and ground state.", "The magnetic orders were compared without spin–orbit coupling, which is strong on Ir, and can change which is lowest.", "r²SCAN can choose the wrong magnetic order, or give one to a crystal that really has none."], "caution": "Some of these results are doubtful; see the notes after them.", "values": {"sites": {"Y": {"Vzz_1e21_V_per_m2": 3.53, "asymmetry": 0.34}, "Bi": {"Vzz_1e21_V_per_m2": 42.6, "asymmetry": 0.31, "Vzz_axis": "along b", "isotope": "209Bi", "quadrupole_coupling_size_MHz": 435, "highest_NQR_line_MHz": 71.9}, "Ir": {"Vzz_1e21_V_per_m2": -5.91, "asymmetry": 0.4, "isotope": "191Ir", "quadrupole_coupling_size_MHz": 117, "highest_NQR_line_MHz": 59.8}, "O1": {"Vzz_1e21_V_per_m2": 9.23, "asymmetry": 0.25, "isotope": "17O", "quadrupole_coupling_size_MHz": 5.71, "highest_NQR_line_MHz": 1.69}, "O2": {"Vzz_1e21_V_per_m2": 6.79, "asymmetry": 0.26, "isotope": "17O", "quadrupole_coupling_size_MHz": 4.2, "highest_NQR_line_MHz": 1.24}, "O3": {"Vzz_1e21_V_per_m2": 10.4, "asymmetry": 0.99, "isotope": "17O", "quadrupole_coupling_size_MHz": 6.41, "highest_NQR_line_MHz": 1.7}}}, "structure": {"cell": {"a": 6.93, "b": 7.125, "c": 6.652}, "sites": [["Y", "4k", 0, 0, 0.2552], ["Bi", "2b", 0.5, 0, 0], ["Ir", "2c", 0.5, 0, 0.5], ["O", "4g", 0.1991, 0, 0], ["O", "4h", 0.2258, 0, 0.5], ["O", "8n", 0, 0.3209, 0.2705]], "relaxed_in": "r²SCAN", "starting_structure": "a calculated one from the Alexandria database"}, "ground_state": {"method": "r²SCAN", "program": "dft", "energy_above_hull_meV_per_atom": 39, "magnetic_order": "antiferromagnetic"}, "notes_on_the_results": {"notes": ["The gradients are for atoms at rest. Vzz is the tensor's principal value of largest size. A coupling is the size of eQVzz/h, for the isotope's tabulated quadrupole moment Q (Stone, IAEA, INDC(NDS)-0833, 2021, and for Bi arXiv:2503.19488). A site's number counts its element's sites in the structure's order.", "By Löwdin's projections in the DFT code, Bi's p orbital along the axis of Vzz holds 0.50 electrons, and the two across it 0.56 each on average. These counts move charge from anions to cations, so they compare only between sites with like neighbours, and to about 0.03 electron. In our tests an imbalance of under 0.2 electron followed the gradient poorly.", "The gradient at Ir is less sure than the known error says.", "Where the asymmetry is near 1, Vzz's sign and axis say little.", "The remaining notes are on the crystal's structure and ground state.", "Without a U, the gap in r²SCAN of a compound with moments on an open d shell can be several times too narrow."]}, "run_times": {"this_property": ["r²SCAN single point with electric field gradients (24 atoms, 128 k-points, spin-polarised): 2.1 min on 4 vCPUs (Intel Xeon).", "r²SCAN single point (24 atoms, 128 k-points, spin-polarised): 16 s on 16 vCPUs (AMD EPYC).", "Together these used 13 vCPU-minutes."]}}